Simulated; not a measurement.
{"material": "amorphous Sn₄₇In₂₃Ga₂₀Zn₁₀ oxide", "family": "amorphous oxide semiconductors", "design": {"base": "Sn", "second": "Ga", "second_percent": 20, "third": "Zn", "third_percent": 10, "fourth": "In", "fourth_percent": 23}, "nominal_atomic_percent": {"Ga": 7.45, "In": 8.57, "O": 62.76, "Sn": 17.5, "Zn": 3.72}, "method": "One cell of this glass, which learned potentials quenched from the melt and DFT then relaxed. One cell's values scatter about the glass's. Springs kept the hot anions from pairing. So fast a quench leaves more disorder than a real glass has, and the composition may really crystallise or unmix. VASP then calculated the cells in r²SCAN+rVV10 at one k-point, without spin. A cell counts as relaxed if no force is over 0.15 eV/Å. A learned potential proposes how the ions follow a strain or a field, and directions in which it slides are pinned. That can leave one cell's modulus a fifth too high. The moduli are Voigt's averages, an upper bound. Neighbours are counted within 1.32 times the cation's usual distance to its three nearest anions, and their means are over the cations. The mean bond length averages each kind of bond's median. The formation energy is from the elements' crystals and molecules, whose runs had their own cutoff and k-meshes, with no correction. The electrons' responses are plain r²SCAN's. The spectrum is of independent electrons on a finer mesh, with the empty bands raised by HSE06's shift. Tauc's line is fitted where α is 30,000 to 200,000 per cm, and no gap is given where it ends well below the cells' lowest transitions. The index is at 633 nm, from ε∞ in a finite field, with that spectrum's dispersion.", "check_against_measurements": {"summary": "Against measurements on dense films and bulk glasses of oxides and oxynitrides, this method's mean error, and its root-mean-square error in a change, were: density 1% low and 5% (45 cases); Young's modulus 18% low and 21% (29 cases); index 1% high and 3% (34 cases); dielectric constant κ 3% low and 37% (76 cases); Tauc gap 13% low and 23% (31 cases, and 1 with no value). Over amorphous materials of all sorts, they were 1% high and 2% for 50 bond lengths, and 1% high and 13% for 53 coordination numbers. No formation energy or thermal conductivity was compared.", "properties": {"density": {"bar": "met", "least_change_taken_as_resolved": "12%"}, "Young's modulus": {"bar": "missed, with an error in a change of 21% (23% among films), against a bar of 11% and 64% for predicting no change", "least_change_taken_as_resolved": "26%"}, "refractive index": {"bar": "missed, with an error in a change of 4.1% among films, against a bar of 3.5% and 19% for predicting no change", "least_change_taken_as_resolved": "7%"}, "dielectric constant κ": {"bar": "missed, with an error in a change of 37% (45% among films), against a bar of 15% and 90% for predicting no change", "least_change_taken_as_resolved": "57%"}, "mean bond length": {"bar": "missed, with an error in a change of 2.7% among films, against a bar of 2% and 22% for predicting no change", "least_change_taken_as_resolved": "4%"}, "mean coordination number": {"bar": "missed, with an error in a change of 13% (15% among films), against a bar of 10% and 69% for predicting no change", "least_change_taken_as_resolved": "17%"}}}, "atoms_in_the_cell": {"Ga": 7, "In": 9, "O": 64, "Sn": 18, "Zn": 4}, "density_g_per_cm3": 6.353, "mean_coordination": 5.368, "mean_bond_length_angstrom": 2.051, "formation_energy_ev_per_atom": -1.764, "failures": ["It gave no elastic constants. They came out unstable, which this method's noise can cause."], "structure_from_the_learned_potential": {"cubic_cell_side_angstrom": 10.933, "positions_angstrom": {"Ga": [[4.094, 3.347, 0.439], [7.225, 3.836, 4.872], [1.519, 2.346, 8.372], [6.409, 4.703, 10.708], [9.495, 6.684, 4.809], [10.162, 5.022, 9.965], [4.297, 1.13, 2.356]], "In": [[3.328, 8.129, 1.797], [5.158, 2.549, 8.105], [2.183, 6.377, 4.379], [0.253, 1.633, 3.877], [7.878, 7.28, 10.924], [1.276, 10.084, 6.773], [6.194, 8.297, 3.542], [7.273, 10.366, 8.431], [7.753, 5.883, 7.47]], "O": [[10.441, 8.373, 4.047], [3.879, 5.992, 8.618], [4.277, 1.022, 4.365], [1.377, 6.234, 2.34], [2.677, 0.172, 2.245], [9.698, 8.008, 0.631], [0.324, 5.869, 5.292], [6.361, 6.257, 9.718], [10.58, 0.437, 0.546], [3.154, 7.244, 10.78], [8.947, 6.339, 9.192], [0.538, 6.25, 9.489], [5.037, 5.065, 0.958], [8.635, 4.867, 5.634], [5.919, 6.952, 7.005], [9.486, 6.277, 2.919], [6.703, 8.274, 1.472], [0.608, 0.883, 7.691], [2.482, 4.255, 0.31], [5.756, 0.825, 7.181], [5.871, 0.365, 9.779], [2.937, 4.536, 3.561], [3.491, 6.698, 5.968], [10.583, 4.564, 0.817], [1.288, 8.751, 1.143], [5.44, 3.298, 10.037], [3.256, 1.554, 8.492], [10.19, 9.961, 6.331], [8.135, 10.75, 0.757], [7.95, 7.887, 4.619], [3.128, 9.692, 6.04], [4.505, 2.954, 2.253], [9.587, 0.339, 3.493], [6.679, 8.773, 9.765], [1.225, 2.277, 2.071], [3.603, 1.476, 0.277], [9.261, 9.254, 9.022], [1.425, 2.839, 5.123], [5.716, 9.357, 5.477], [9.725, 2.278, 5.738], [6.413, 4.235, 7.394], [3.741, 3.538, 6.829], [8.745, 0.986, 8.882], [7.12, 2.009, 4.354], [0.663, 3.842, 7.712], [2.21, 8.311, 3.646], [9.318, 7.165, 6.718], [4.396, 9.419, 0.147], [4.673, 6.815, 3.154], [5.983, 0.705, 1.782], [9.173, 3.581, 9.49], [7.926, 10.785, 6.348], [0.802, 2.277, 10.119], [8.672, 2.492, 1.382], [7.974, 5.216, 0.57], [1.28, 0.048, 4.773], [1.153, 8.554, 8.238], [7.242, 10.356, 3.746], [4.528, 9.511, 2.967], [5.421, 4.476, 4.94], [7.19, 4.466, 3.104], [10.468, 3.746, 3.451], [2.02, 10.493, 10.066], [4.237, 9.055, 8.446]], "Sn": [[4.691, 5.279, 6.842], [1.319, 4.259, 2.015], [7.907, 0.963, 2.504], [10.89, 7.676, 2.202], [6.276, 10.031, 0.543], [6.127, 0.428, 5.264], [4.468, 8.352, 6.581], [10.865, 3.972, 5.833], [2.919, 10.164, 4.057], [8.997, 9.653, 4.719], [9.685, 1.978, 10.491], [4.827, 7.545, 9.687], [10.315, 7.67, 8.356], [3.904, 10.93, 9.645], [1.612, 0.925, 0.602], [9.634, 0.858, 7.09], [8.996, 4.462, 2.159], [5.023, 4.843, 2.956]], "Zn": [[2.368, 5.619, 9.826], [1.67, 8.557, 10.176], [3.315, 2.951, 4.992], [9.681, 9.805, 10.856]]}}, "structure_relaxed_by_dft": {"cubic_cell_side_angstrom": 10.892, "positions_angstrom": {"Ga": [[4.118, 3.339, 0.401], [7.201, 3.821, 4.927], [1.499, 2.388, 8.35], [6.494, 4.602, 10.639], [9.481, 6.685, 4.799], [10.152, 4.993, 9.919], [4.245, 1.125, 2.305]], "In": [[3.34, 8.143, 1.758], [5.146, 2.515, 8.041], [2.2, 6.347, 4.34], [0.239, 1.65, 3.873], [7.86, 7.247, 10.892], [1.279, 10.107, 6.775], [6.167, 8.243, 3.533], [7.245, 10.288, 8.4], [7.727, 5.861, 7.477]], "O": [[10.401, 8.39, 4.02], [3.881, 5.855, 8.574], [4.219, 1.037, 4.338], [1.4, 6.215, 2.297], [2.635, 0.129, 2.216], [9.672, 7.978, 0.641], [0.347, 5.877, 5.277], [6.424, 6.125, 9.591], [10.516, 0.449, 0.581], [3.223, 7.216, 10.713], [8.954, 6.32, 9.162], [0.564, 6.268, 9.492], [5.095, 5.036, 0.906], [8.647, 4.875, 5.629], [5.879, 6.933, 7.056], [9.492, 6.265, 2.913], [6.646, 8.22, 1.461], [0.574, 0.93, 7.675], [2.495, 4.231, 0.285], [5.667, 0.765, 7.143], [5.859, 0.339, 9.724], [2.929, 4.489, 3.54], [3.478, 6.675, 5.941], [10.562, 4.502, 0.814], [1.306, 8.727, 1.099], [5.489, 3.215, 9.975], [3.232, 1.572, 8.466], [10.148, 9.935, 6.33], [8.091, 10.698, 0.762], [7.916, 7.85, 4.613], [3.114, 9.674, 6.021], [4.505, 2.953, 2.23], [9.533, 0.359, 3.497], [6.612, 8.674, 9.727], [1.267, 2.262, 2.09], [3.582, 1.474, 0.277], [9.194, 9.222, 9.003], [1.38, 2.831, 5.186], [5.71, 9.296, 5.471], [9.615, 2.314, 5.746], [6.443, 4.161, 7.257], [3.727, 3.499, 6.767], [8.685, 0.986, 8.865], [7.053, 2.001, 4.358], [0.59, 3.896, 7.742], [2.175, 8.286, 3.611], [9.27, 7.175, 6.7], [4.325, 9.491, 0.216], [4.633, 6.78, 3.11], [5.953, 0.722, 1.768], [9.052, 3.591, 9.486], [7.87, 10.746, 6.327], [0.764, 2.292, 10.099], [8.613, 2.496, 1.388], [7.984, 5.222, 0.608], [1.259, 0.076, 4.772], [1.166, 8.524, 8.171], [7.198, 10.304, 3.72], [4.518, 9.485, 2.998], [5.415, 4.541, 4.905], [7.183, 4.439, 3.126], [10.435, 3.733, 3.462], [1.973, 10.471, 9.982], [4.194, 8.976, 8.443]], "Sn": [[4.681, 5.236, 6.766], [1.35, 4.24, 1.993], [7.856, 0.97, 2.504], [10.886, 7.671, 2.197], [6.229, 9.992, 0.548], [6.063, 0.409, 5.229], [4.437, 8.327, 6.564], [10.781, 3.998, 5.833], [2.879, 10.129, 4.041], [8.949, 9.629, 4.716], [9.611, 1.979, 10.463], [4.869, 7.396, 9.568], [10.282, 7.666, 8.323], [3.878, 10.883, 9.608], [1.585, 0.913, 0.594], [9.564, 0.873, 7.067], [8.983, 4.452, 2.182], [5.041, 4.819, 2.915]], "Zn": [[2.361, 5.596, 9.784], [1.698, 8.511, 10.098], [3.268, 2.881, 4.944], [9.656, 9.769, 10.835]]}}, "run_times": ["melt and quench on the learned potential PET-MAD-S 1.6 (with VASP's single points, to correct its pressure), 6 runs (99 to 102 atoms): 2,412 to 5,250 s each on 16 vCPUs (AMD EPYC, Intel Xeon).", "r²SCAN+rVV10 relaxation in VASP, 6 runs (99 to 102 atoms): 599 to 6,160 s each on 16 vCPUs (AMD EPYC, Intel Xeon).", "r²SCAN response to a field in VASP, 4 runs (99 to 102 atoms): 2,152 to 3,444 s each on 16 vCPUs (AMD EPYC).", "r²SCAN+rVV10 force constants in VASP, 4 runs (99 to 102 atoms): 1,323 to 2,467 s each on 16 vCPUs (AMD EPYC, Intel Xeon).", "r²SCAN+rVV10 elastic constants in VASP, 5 runs (99 to 102 atoms): 1,719 to 3,426 s each on 16 vCPUs (AMD EPYC, Intel Xeon).", "HSE06 levels in VASP, 4 runs (99 to 102 atoms): 346 to 468 s each on 16 vCPUs (AMD EPYC).", "r²SCAN optical spectrum in VASP, 4 runs (99 to 102 atoms): 1,117 to 1,447 s each on 16 vCPUs (AMD EPYC, Intel Xeon).", "r²SCAN+rVV10 elastic constants in VASP, with no result: 3,103 s on 16 vCPUs (AMD EPYC)."]}